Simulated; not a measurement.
{"formula": "V2Ni3Ir4", "space_group": "C2/m", "property": "electric field gradients and quadrupole couplings", "method": {"name": "r²SCAN", "program": "our DFT code", "known_error": "These runs use our DFT code's usual PAW data, as the ground state did."}, "notes": ["The gradients are for atoms at rest. Vzz is the tensor's principal value of largest size. A coupling is the size of eQVzz/h, for the isotope's tabulated quadrupole moment Q (Stone, IAEA, INDC(NDS)-0833, 2021). A site's number counts its element's sites in the structure's order.", "Spin–orbit coupling is left out, which can move the gradients at and beside Ir. In our tests it moved some heavy elements' by next to nothing, and Bi's in Bi₂Se₃ by over half.", "The gradients are those of the magnetic state, whose order, uneven filling of the orbitals or slight distortion can give a site a gradient or an asymmetry that the structure's symmetry forbids. Where it makes a site's atoms differ, the largest is given. An NQR line leaves out the hyperfine field of that order, which would split it."], "caution": "Some of these results are doubtful; see the notes after them.", "values": {"sites": {"V": {"Vzz_1e21_V_per_m2": 1.72, "asymmetry": 0.88, "isotope": "51V", "quadrupole_coupling_size_MHz": 2.17, "highest_NQR_line_MHz": 0.426}, "Ni1": {"Vzz_1e21_V_per_m2": -0.88, "asymmetry": 0.34, "isotope": "61Ni", "quadrupole_coupling_size_MHz": 3.46, "highest_NQR_line_MHz": 1.76}, "Ni2": {"Vzz_1e21_V_per_m2": -0.16, "asymmetry": 0.07, "isotope": "61Ni", "quadrupole_coupling_size_MHz": 0.64, "highest_NQR_line_MHz": 0.32}, "Ir1": {"Vzz_1e21_V_per_m2": -6.2, "asymmetry": 0.73, "Vzz_axis": "at 54° to its shortest bond (to Ir)", "isotope": "191Ir", "quadrupole_coupling_size_MHz": 122, "highest_NQR_line_MHz": 66.4}, "Ir2": {"Vzz_1e21_V_per_m2": 11.1, "asymmetry": 0.1, "Vzz_axis": "at 40° to its shortest bond (to V)", "isotope": "191Ir", "quadrupole_coupling_size_MHz": 218, "highest_NQR_line_MHz": 109}}}, "structure": {"cell": {"a": 8.094, "b": 3.771, "c": 7.808, "beta": 105.67}, "sites": [["V", "4i", 0.3309, 0, 0.7821], ["Ni", "2a", 0, 0, 0], ["Ni", "4i", 0.3339, 0, 0.4518], ["Ir", "4i", 0.0055, 0, 0.338], ["Ir", "4i", 0.3372, 0, 0.1133]], "relaxed_in": "r²SCAN", "starting_structure": "a calculated one from the Alexandria database"}, "ground_state": {"method": "r²SCAN", "program": "our DFT code", "energy_above_hull_meV_per_atom": 66, "magnetic_order": "ferromagnetic"}, "notes_on_the_results": {"notes": ["By Löwdin's projections in our DFT code, Ir1's d orbitals hold 7.97 electrons, and dxy + dx²−y² − (dxz + dyz)/2 − dz² is +0.01, with z along the axis of Vzz; Ir2's d orbitals hold 7.95 electrons, and dxy + dx²−y² − (dxz + dyz)/2 − dz² is −0.09, with z along the axis of Vzz. These counts move charge from anions to cations, so they compare only between sites with like neighbours, and to about 0.03 electron. A positive imbalance makes Vzz more positive, but uneven p orbitals, which aren't counted, often outweigh it.", "The gradient at Ir1 and Ir2 is less sure than the known error says.", "The gradient at Ni1 and Ni2 is less sure than the known error says. In our repeats of gradients over 0.3 × 10²¹ V/m² that passed our other checks, our DFT code's and VASP's sizes differed by over a quarter at 17 of 48 sites of Ni, against 4% of the sites of most other elements.", "At V, Ni1 and Ni2, a coarser mesh of k-points may change the gradient by up to a quarter, or by 0.04 × 10²¹ V/m² where it is small.", "Where the asymmetry is near 1, Vzz's sign and axis say little.", "The remaining notes are on the crystal's structure and ground state.", "DFT often gives a metal weak moments that the real one lacks, so this one's may not be real."]}, "run_times": {"this_property": ["Our DFT code, r²SCAN single point with electric field gradients (9 atoms, 3,888 k-points, spin-polarised): 2.7 min on 16 vCPUs (Intel Xeon).", "Our DFT code, r²SCAN single point with electric field gradients on a coarser k-mesh as a check (9 atoms, 1,600 k-points, spin-polarised): 2.4 min on 16 vCPUs (Intel Xeon).", "Our DFT code, r²SCAN single point (9 atoms, 864 k-points, spin-polarised): 46 s on 16 vCPUs (AMD EPYC).", "Together these used 93 vCPU-minutes."]}}